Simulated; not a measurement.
{"formula": "CaAg2V4O12", "space_group": "P4/nbm", "property": "elastic stiffness", "method": {"name": "r²SCAN, from the stresses under strains of about 1% with the atoms relaxed, at 0 K", "program": "dft", "known_error": "In our tests of r²SCAN on semiconductors and insulators without moments, the bulk modulus was typically 6% from the measured one (167 crystals), and the shear modulus 4%, mostly too high (57)."}, "notes": ["The constants are the independent ones, in Voigt's notation, with x along a and y in the plane of a and b.", "The first three moduli are a polycrystal's, as Hill's means of Reuss's and Voigt's bounds, and they give the sound speeds and the Debye temperature. The hydrostatic bulk modulus is a single crystal's, in the limit of zero pressure. The minimum conductivity is Cahill's estimate of what vibrations alone would carry in the same solid fully disordered, at high temperature, and isn't the crystal's.", "An elastically stable crystal can still have unstable vibrations.", "The remaining notes are on the crystal's structure and ground state.", "r²SCAN puts Cu's and Ag's filled d levels too high, so such a compound's gap is typically 0.8 to 1.5 eV too narrow, and can close."], "values": {"bulk_modulus_GPa": 65.2, "shear_modulus_GPa": 24.5, "young_modulus_GPa": 65.4, "poisson_ratio": 0.33, "elastically_stable": true, "elastic_constants_GPa": {"C11": 97.6, "C12": 52.2, "C13": 48.8, "C33": 92.3, "C44": 25.5, "C66": 26.1}, "density_g_per_cm3": 4.07, "hydrostatic_bulk_modulus_GPa": 65.1, "bulk_modulus_bounds_GPa": [65.1, 65.2], "shear_modulus_bounds_GPa": [24.5, 24.6], "universal_anisotropy_index": 0.02, "bulk_over_shear_modulus": 2.66, "young_moduli_along_x_y_z_GPa": [62.1, 62.1, 60.5], "linear_compressibilities_along_x_y_z_per_TPa": [4.8, 4.8, 5.76], "longitudinal_sound_speed_km_per_s": 4.9, "transverse_sound_speed_km_per_s": 2.45, "mean_sound_speed_km_per_s": 2.75, "debye_temperature_K": 340, "minimum_lattice_thermal_conductivity_W_per_m_K": 0.94}, "structure": {"origin_choice": 2, "cell": {"a": 10.337, "c": 4.972}, "sites": [["Ag", "4e", 0, 0, 0], ["Ca", "2a", 0.25, 0.25, 0], ["V", "8l", 0.5267, 0.25, 0.5], ["O", "8m", 0.1299, 0.8701, 0.353], ["O", "16n", 0.0606, 0.1815, 0.2596]], "relaxed_in": "r²SCAN", "starting_structure": "a calculated one from the Materials Project"}, "ground_state": {"method": "r²SCAN", "program": "dft", "energy_above_hull_meV_per_atom": 0, "magnetic_order": "none"}, "run_times": {"this_property": ["r²SCAN relaxation in a fixed cell for the elastic constants, 5 runs (38 atoms, 32 k-points): from 16 s (1 step) to 47 s (6 steps) on 16 vCPUs (AMD EPYC), summing to 2.9 min."]}}